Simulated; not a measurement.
{"formula": "Rh3Pt5", "space_group": "P4/mmm", "property": "magnetic ordering temperature, exchange couplings and magnons", "method": {"name": "r²SCAN linear response, with a classical Monte Carlo", "program": "The DFT code and UppASD 6.0.2"}, "notes": ["The spins are turned slightly, with all the electrons free to relax, and the energy is mapped on E = −Σ J e·e over pairs of unit vectors, so a positive J favours parallel spins.", "The Curie–Weiss temperature is much rougher than an ordering temperature, and can have the wrong sign where couplings compete.", "A coupling's neighbours are the number of such pairs that an atom of its first site has, on average.", "An element's sites are numbered as they come in the structure.", "The values leave out spin–orbit coupling.", "The remaining notes are on the crystal's structure and ground state.", "The magnetic orders were compared without spin–orbit coupling, which is strong on Rh, and can change which is lowest.", "r²SCAN can give a metal moments that are too large, or that the real one lacks, and can choose the wrong order."], "caution": "Some of these results are doubtful; see the notes after them.", "values": {"curie_temperature_K": 411, "mean_field_temperature_K": 749, "curie_weiss_temperature_K": 495, "model_keeps_the_order": true, "magnon_bandwidth_meV": 886, "mean_spins_with_what_they_induce_μB": {"Rh1": 1.47, "Rh2": 1.12, "Pt2": 0.39, "Pt3": 0.4}, "chief_couplings": [{"pair": "Rh2–Pt2", "distance_Å": 2.74, "neighbours": 2, "spins": "parallel", "J_meV": 13.6}, {"pair": "Rh1–Pt3", "distance_Å": 2.74, "neighbours": 4, "spins": "parallel", "J_meV": 18.0}, {"pair": "Rh1–Rh1", "distance_Å": 2.75, "neighbours": 4, "spins": "parallel", "J_meV": 35.1}, {"pair": "Rh2–Rh2", "distance_Å": 2.75, "neighbours": 4, "spins": "parallel", "J_meV": 18.9}, {"pair": "Rh2–Rh2", "distance_Å": 4.74, "neighbours": 4, "spins": "opposed", "J_meV": 6.4}, {"pair": "Rh2–Rh2", "distance_Å": 5.49, "neighbours": 4, "spins": "opposed", "J_meV": -5.2}, {"pair": "Rh2–Rh2", "distance_Å": 5.49, "neighbours": 4, "spins": "parallel", "J_meV": -2.9}, {"pair": "Pt2–Pt2", "distance_Å": 2.75, "neighbours": 4, "spins": "parallel", "J_meV": 7.0}, {"pair": "Pt3–Pt3", "distance_Å": 2.75, "neighbours": 4, "spins": "parallel", "J_meV": 7.7}, {"pair": "Pt2–Pt3", "distance_Å": 2.83, "neighbours": 4, "spins": "parallel", "J_meV": 5.4}, {"pair": "Rh1–Rh2", "distance_Å": 8.3, "neighbours": 8, "spins": "half opposed", "J_meV": -3.7}]}, "structure": {"cell": {"a": 2.747, "c": 15.691}, "sites": [["Rh", "1a", 0, 0, 0], ["Rh", "2h", 0.5, 0.5, 0.3768], ["Pt", "1b", 0, 0, 0.5], ["Pt", "2g", 0, 0, 0.2541], ["Pt", "2h", 0.5, 0.5, 0.123]], "relaxed_in": "r²SCAN", "starting_structure": "a calculated one from the Alexandria database"}, "ground_state": {"method": "r²SCAN", "program": "dft", "energy_above_hull_meV_per_atom": 4, "magnetic_order": "ferrimagnetic", "kind_of_order_is_decided_in_this_method": false}, "notes_on_the_results": {"notes": ["In this calculation it is a metal. The moments on Pt2 (0.18 μB) and Pt3 (0.23 μB) count as induced, and not as spins. Induced moments are by Hirshfeld's partitioning.", "All of one atom's couplings add up to: Rh1 +211, Rh2 +106, Pt2 +124, Pt3 +144 meV. In such a sum each counts as positive where it favours this order. The model fades them out between 12 and 24 Å, and each sum is of the faded ones, though the chief couplings are given whole. Pairs that the crystal's symmetry relates have different couplings in this order, which no Heisenberg model on a rigid lattice would give. The couplings are therefore averaged, and then add up to: Rh1 +236, Rh2 +118, Pt2 +124, Pt3 +144 meV. In the model, parallel spins lie 5.3 meV per spin above this order, with the structure held.", "In the model this order is stable against every small turn, so no spiral, canting or other order lies lower. That is for the averaged couplings. With those that were calculated, a small turn lowers this order's energy. But the DFT code, with all the couplings that its k-mesh gives and none faded out, warned that the order is unstable. So it is doubtful that the order holds, though the model keeps it.", "Near its ordering temperature its more weakly coupled spins have lost most of their order, which loosens the ties among the rest. So that temperature is from a second Monte Carlo, on a larger sample that is shaped for the stiffness left there. It is only an estimate, and may be the temperature at which the order spreads across one of that sample's layers. Pairs with the small moments of Rh2, Pt2 and Pt3 carry 70% of the couplings. Such moments change their size as they turn, which the model leaves out, so the temperatures are rough. Couplings that oppose this order cancel 34% of those that favour it. The Monte Carlo's figure is sensitive to errors in that share. In a ferrimagnet the Curie–Weiss temperature describes only the susceptibility far above the transition, and says little about the transition itself.", "The magnons are from linear spin-wave theory without anisotropy, and the stiffness D of ħω = Dq² is 1040 meV Å², the geometric mean of three principal values that run from 480 to 1500. That is an exchange stiffness A of 6.9 pJ/m. But the long waves depend too much on distant couplings for that to be given as a value. The higher magnons would be broadened by the electrons' spin flips.", "The response is on a k-mesh of 784 points, with a smearing of 0.1 eV.", "A metal's distant couplings converge slowly. In our test on 142 metals of up to 16 atoms, by the force theorem, a k-mesh 1.5 times as fine, with the couplings faded out by 36 Å, changed the mean-field temperature by a median 1%. It changed those stiffnesses and magnon speeds that we would give as values by a median 3%, and one in ten by over 14%, and it reversed the order's stability against small turns in 9 of the metals.", "The remaining notes are on the crystal's structure and ground state.", "The magnetic order is undecided, since the lowest states are too close to rank with confidence."]}, "run_times": {"this_property": ["r²SCAN single point (8 atoms, 128 k-points, spin-polarised, light settings): 29 s on 4 vCPUs (Intel Xeon).", "r²SCAN single point with exchange couplings (8 atoms, 784 k-points, spin-polarised): 30 min on 16 vCPUs (Intel Xeon).", "UppASD, classical Heisenberg Monte Carlo temperature scan with the model's ground state and spin waves (5 spins and 6,214 couplings per cell, supercells of some thousands of spins): 30 min on 4 vCPUs (AMD EPYC).", "UppASD, classical Heisenberg Monte Carlo temperature scan on a larger sample (a supercell of some tens of thousands of spins): 35 min on 16 vCPUs (AMD EPYC).", "Together these used 19 vCPU-hours."]}}